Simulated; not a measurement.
{"formula": "MoFe3Ir12", "space_group": "P4/mmm", "property": "altermagnetism and spin splitting", "method": {"name": "r²SCAN", "program": "dft", "known_error": "Its classing of a given order agreed with a second analysis for all 137 antiferromagnets in our tests, so it is as sure as the calculated order and structure."}, "notes": ["These values belong to the calculated collinear order, which may well not be the real one, and another order would have others.", "The values leave out spin–orbit coupling.", "The remaining notes are on the crystal's structure and ground state.", "r²SCAN puts the magnetic metals Cr, Fe and Co too low in energy beside many of their compounds, so one that has been made can seem unstable, most of all where that element is among its competing phases.", "r²SCAN can give a metal moments that are too large, or that the real one lacks, and can choose the wrong order."], "caution": "The crystal's structure or ground state is in some doubt; see the notes after the results.", "values": {"is_altermagnet": false, "largest_spin_moment_within_a_sphere_μB": 3.3}, "structure": {"cell": {"a": 3.819, "c": 15.321}, "sites": [["Mo", "1a", 0, 0, 0], ["Fe", "1b", 0, 0, 0.5], ["Fe", "2g", 0, 0, 0.2547], ["Ir", "1c", 0.5, 0.5, 0], ["Ir", "1d", 0.5, 0.5, 0.5], ["Ir", "2h", 0.5, 0.5, 0.2507], ["Ir", "4i", 0, 0.5, 0.125], ["Ir", "4i", 0, 0.5, 0.3759]], "relaxed_in": "r²SCAN", "starting_structure": "a calculated one from the Alexandria database"}, "ground_state": {"method": "r²SCAN", "program": "dft", "energy_above_hull_meV_per_atom": 15, "magnetic_order": "antiferromagnetic", "kind_of_order_is_decided_in_this_method": false}, "notes_on_the_results": {"notes": ["In the calculated order, spins are opposed in all of the Fe1–Fe2 pairs at 3.76 Å and in half of the Fe1–Fe1 pairs at 3.82 Å. An element's sites are numbered as they come in the structure. The real crystal's pattern can be another.", "It isn't an altermagnet, since a translation takes one spin's atoms to the other's, which makes the two spins' bands the same at every k-point. None of the orders that were searched is one.", "The remaining notes are on the crystal's structure and ground state.", "The magnetic order is undecided, since the lowest states are too close to rank with confidence.", "In its magnetic order, a distortion strains the crystal by up to 0.3%, which is averaged out in the structure that is given."]}}